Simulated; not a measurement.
{"formula": "CaSn2S5", "space_group": "Pmmn", "property": "electric field gradients and quadrupole couplings", "method": {"name": "r²SCAN+rVV10", "program": "dft", "known_error": "In our tests on 74 crystals, 83 quadrupole couplings of various elements lay typically 10% from the measured ones, and within 25% four times in five, though small ones can be far off."}, "notes": ["The gradients are for atoms at rest. Vzz is the tensor's principal value of largest size. A coupling is the size of eQVzz/h, for the isotope's tabulated quadrupole moment Q (Stone, IAEA, INDC(NDS)-0833, 2021). A site's number counts its element's sites in the structure's order.", "Spin–orbit coupling is left out, which can move the gradients at and beside Sn. In our tests it moved some heavy elements' by next to nothing, and Bi's in Bi₂Se₃ by over half.", "The remaining notes are on the crystal's structure and ground state.", "The gap in r²SCAN+rVV10 is typically 20 to 30% too narrow, by our tests."], "caution": "Some of these results are doubtful; see the notes after them.", "values": {"sites": {"Ca": {"Vzz_1e21_V_per_m2": 2.52, "asymmetry": 0.81, "isotope": "43Ca", "quadrupole_coupling_size_MHz": 2.49, "highest_NQR_line_MHz": 0.496}, "Sn": {"Vzz_1e21_V_per_m2": -14.0, "asymmetry": 0.95}, "S1": {"Vzz_1e21_V_per_m2": -11.5, "asymmetry": 0.91, "Vzz_axis": "along a", "isotope": "33S", "quadrupole_coupling_size_MHz": 19.4, "highest_NQR_line_MHz": 10.9}, "S2": {"Vzz_1e21_V_per_m2": -16.8, "asymmetry": 0.46, "Vzz_axis": "at 89° to its shortest bond (to Sn)", "isotope": "33S", "quadrupole_coupling_size_MHz": 28.1, "highest_NQR_line_MHz": 14.6}, "S3": {"Vzz_1e21_V_per_m2": 18.3, "asymmetry": 0.01, "Vzz_axis": "towards a neighbouring Sn", "isotope": "33S", "quadrupole_coupling_size_MHz": 30.8, "highest_NQR_line_MHz": 15.4}}}, "structure": {"origin_choice": 2, "cell": {"a": 3.815, "b": 17.381, "c": 6.462}, "sites": [["Ca", "2a", 0.25, 0.25, 0.0327], ["Sn", "4e", 0.25, 0.6245, 0.4892], ["S", "2b", 0.25, 0.75, 0.303], ["S", "4e", 0.25, 0.066, 0.6835], ["S", "4e", 0.25, 0.6396, 0.8456]], "relaxed_in": "r²SCAN+rVV10", "starting_structure": "a calculated one from the Alexandria database"}, "ground_state": {"method": "r²SCAN+rVV10", "program": "dft", "energy_above_hull_meV_per_atom": 125, "magnetic_order": "none"}, "notes_on_the_results": {"notes": ["By Löwdin's projections, S1's p orbital along the axis of Vzz holds 1.80 electrons, and the two across it 1.48 each on average; S2's p orbital along the axis of Vzz holds 1.81 electrons, and the two across it 1.38 each on average; S3's p orbital along the axis of Vzz holds 1.28 electrons, and the two across it 1.73 each on average. These counts move charge from anions to cations, so they compare only between sites with like neighbours, and to about 0.03 electron. In our tests such counts followed large changes of a gradient, but not always those of about 10%.", "Where the asymmetry is near 1, Vzz's sign and axis say little.", "The remaining notes are on the crystal's structure and ground state.", "Another structure of this formula, one from the Materials Project in space group Pbam, lies 48 meV per atom below the crystal."]}, "run_times": {"this_property": ["r²SCAN+rVV10 single point with electric field gradients (16 atoms, 100 k-points): 10 s on 16 vCPUs (AMD EPYC).", "r²SCAN+rVV10 single point (16 atoms, 100 k-points): 14 s on 16 vCPUs (AMD EPYC).", "Together these used 6.4 vCPU-minutes."]}}